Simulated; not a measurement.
{"formula": "BaPb2(CO3)2F2", "space_group": "R-3m", "property": "relaxed structure and formation energy", "method": {"name": "r²SCAN+rVV10", "program": "dft", "known_error": "On layered crystals in our tests, it missed measured formation enthalpies by 0.08 eV per atom and volumes by 1.9% on average. Its competing phases and elements may have used any of our builds. Put on one zero, their energies agreed within 0.13 meV per atom in nine of ten, but about one magnetic run in fifty ended in another state."}, "notes": ["A learned potential took the relaxation's first steps, and DFT finished it. No distortion of lower symmetry was looked for, except any that an order of spins or orbitals brings, so the crystal may be unstable against one.", "The values with spin–orbit coupling rest on a further run, with no atom moved. All the others leave it out. In our tests on four compounds of Pb, formation energies lay 0.12 eV per atom below measured enthalpies on average without the coupling, and 0.03 below with it.", "The hull is built from a list of measured and predicted phases of these elements, in the same method. Most of those were relaxed by a learned potential and then loosely by DFT, which in a few left the potential's cell as it was.", "Without spin–orbit coupling, which lowers free atoms of Tl, Pb, Bi and Po, the cohesive energy is too high.", "The formation energy is relative to bcc Ba, fcc Pb, graphite, O₂ molecules and F₂ molecules.", "Our list of phases has no other structure of this formula, so none was compared.", "The gap in r²SCAN+rVV10 is typically 20 to 30% too narrow, by our tests.", "With spin–orbit coupling a gap in r²SCAN+rVV10 is usually too narrow, so it needn't be nearer the real one than the gap without."], "values": {"formation_energy_eV_per_atom": -2.179, "energy_above_hull_meV_per_atom": 0, "cohesive_energy_eV_per_atom": 5.47, "band_gap_eV": 4.69, "gap_is_direct": false, "least_direct_gap_eV": 4.71, "density_g_per_cm3": 6.65, "volume_Å3_per_atom": 13.64, "magnetic_order": "none", "formation_energy_with_spin_orbit_eV_per_atom": -2.129, "band_gap_with_spin_orbit_eV": 4.29, "least_direct_gap_with_spin_orbit_eV": 4.33, "dimensions_of_bonding": 2, "is_polar": false, "nearest_neighbours_Å": {"C–O": 1.29, "Pb–F": 2.22, "Ba–O": 2.82}, "neighbours": {"Ba": "6 O at 2.82 Å and 6 F at 3.02 Å [BaO₆F₆ icosahedron]", "Pb": "1 F at 2.22 Å and 6 O at 2.63 Å", "C": "3 O at 1.29 Å", "O": "1 C at 1.29 Å, 2 Pb at 2.63 Å and 1 Ba at 2.82 Å", "F": "1 Pb at 2.22 Å and 3 Ba at 3.02 Å"}, "shortest_distances_of_other_pairs_Å": {"Pb–Pb": 3.72}, "lowest_mixture_of_other_formulas": [{"formula": "PbCO3", "space_group": "Pnma", "share_of_atoms": 0.769, "formation_energy_eV_per_atom": -1.531, "structure_is_from": "the Materials Project"}, {"formula": "BaF2", "space_group": "Fm-3m", "share_of_atoms": 0.231, "formation_energy_eV_per_atom": -4.222, "structure_is_from": "the Materials Project"}], "energy_above_that_mixture_meV_per_atom": -27}, "measured": ["Measured at an unlisted temperature: a = 5.187 Å and c = 23.488 Å (Weil, Acta Crystallographica C, 2002; COD 2012940). The relaxed volume is 2.8% smaller. In the measured cell, the relaxed fractional coordinates put every atom within 0.02 Å of its measured place.", "Measured: volume 14.03 Å³/atom (293 K, diffraction)."], "structure": {"cell": {"a": 5.149, "c": 23.158}, "sites": [["Ba", "3a", 0, 0, 0], ["Pb", "6c", 0, 0, 0.2149], ["C", "6c", 0, 0, 0.4299], ["O", "18h", 0.1442, 0.8558, 0.5691], ["F", "6c", 0, 0, 0.3106]], "relaxed_in": "r²SCAN+rVV10", "before_relaxation": {"source": "a measured one from the Crystallography Open Database", "space_group": "R-3m", "cell": {"a": 5.187, "c": 23.488}, "sites": [["Ba", "3a", 0, 0, 0], ["Pb", "6c", 0, 0, 0.2156], ["C", "6c", 0, 0, 0.4295], ["O", "18h", 0.1436, 0.8564, 0.5694], ["F", "6c", 0, 0, 0.3101]]}}, "notes_on_the_results": {"notes": ["Through its 6 O and 6 F, Ba shares faces with 6 Pb, edges with 6 Ba, and corners with 6 C. Through its 6 O and 1 F, Pb shares faces with 3 Ba, edges with 3 C, and corners with 6 Pb. Through its 3 O, C shares edges with 3 Pb, and corners with 3 Ba.", "The strongest bonds, judged by their lengths, form layers, and the shortest contact between those is Pb–O at 3.20 Å.", "The relaxed crystal is itself among the listed phases, one from the Materials Project, and the Materials Project or the COD lists a sample in its space group.", "No moments survive from a start with parallel spins.", "The band gap is indirect, from a point near k = (0.42, 0.17, 0.5) to the zone-boundary point k = (0, 0.5, 1). The least direct gap lies at the zone-boundary point k = (0, 0.5, 1). Here k is in the reciprocal axes of the conventional cell."]}, "run_times": {"relaxation_and_ground_state": ["r²SCAN+rVV10 single point, 2 runs (13 atoms): 6 s (49 k-points, spin-polarised) and 6 s (32 k-points) on 4 vCPUs (AMD EPYC).", "r²SCAN+rVV10 relaxation (13 atoms, 49 k-points, 8 steps): 14 s on 4 vCPUs (AMD EPYC).", "r²SCAN+rVV10 relaxation (13 atoms, 196 k-points, 2 steps): 6 s on 16 vCPUs (AMD EPYC).", "r²SCAN+rVV10 single point with band energies, 3 runs (13 atoms, 49 k-points): from 7 s (bands at 30 k-points) to 14 s (bands at 37 k-points) on 4 vCPUs (AMD EPYC), summing to 32 s.", "r²SCAN+rVV10+SOC single point with band energies, 2 runs (13 atoms, 32 k-points): 7 s (bands at 9 k-points) and 10 s (with a search for the band edges over many further k-points) on 16 vCPUs (AMD EPYC).", "Together these used 10 vCPU-minutes."]}}